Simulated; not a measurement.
{"formula": "AuInS2", "space_group": "R-3m", "property": "infrared spectrum", "method": {"name": "r²SCAN, from the harmonic vibrations at Γ and the Born charges", "program": "dft", "known_error": "In our tests of r²SCAN on 200 measured infrared and Raman lines of 41 crystals, half of the frequencies were within 1.6% and nine in ten within 7%, soft ones worst, but no intensity was compared with a measurement."}, "notes": ["By symmetry, the optical modes are A1g + Eg, seen in Raman spectra alone; and 2A2u + 2Eu, seen in infrared spectra alone.", "Only a few kinds of bond are examined in naming a mode's motion, so it may also stretch others.", "The lines are at their harmonic, transverse frequencies. Stability away from Γ wasn't calculated. Intensities are areas, averaged over directions and for a mole of the formula as it's written. A relative one has the largest as 100, and is null where symmetry forbids the line. Brackets give the direction of the field that is absorbed. Only the main shares of the kinetic energy are given.", "The values leave out spin–orbit coupling.", "The remaining notes are on the crystal's structure and ground state.", "The gap in r²SCAN is typically 20 to 30% too narrow, by our tests."], "values": {"infrared_active_lines": 4, "strongest_line_cm-1": 232, "its_intensity_km_per_mol": 647, "total_intensity_km_per_mol": 928, "highest_polar_longitudinal_frequency_cm-1": 391, "lines": [{"frequency_cm-1": 66, "symmetry": "Eu (⊥ c)", "relative_intensity": 5, "raman_active": false, "kinetic_energy": "In 46%, Au 46%"}, {"frequency_cm-1": 164, "symmetry": "A2u (∥ c)", "relative_intensity": 6, "raman_active": false, "kinetic_energy": "In 64%, Au 36%"}, {"frequency_cm-1": 184, "symmetry": "Eg", "relative_intensity": null, "raman_active": true, "kinetic_energy": "S 100%", "motion": "turns AuS₂ groups"}, {"frequency_cm-1": 232, "symmetry": "Eu (⊥ c)", "relative_intensity": 100, "raman_active": false, "kinetic_energy": "S 75%, In 23%", "motion": "bends AuS₂ groups"}, {"frequency_cm-1": 373, "symmetry": "A2u (∥ c)", "relative_intensity": 33, "raman_active": false, "kinetic_energy": "S 83%", "motion": "stretches Au–S antisymmetrically"}, {"frequency_cm-1": 419, "symmetry": "A1g", "relative_intensity": null, "raman_active": true, "kinetic_energy": "S 100%", "motion": "stretches Au–S symmetrically"}]}, "structure": {"cell": {"a": 3.882, "c": 21.91}, "sites": [["Au", "3a", 0, 0, 0], ["In", "3b", 0, 0, 0.5], ["S", "6c", 0, 0, 0.1042]], "relaxed_in": "r²SCAN", "starting_structure": "a calculated one from the Open Quantum Materials Database"}, "ground_state": {"method": "r²SCAN", "program": "dft", "energy_above_hull_meV_per_atom": 0, "magnetic_order": "none"}, "notes_on_the_results": {"notes": ["The Born charges, as means over directions and each element's atoms, are 0.08 for Au, 3.54 for In and −1.81 for S. A line's dipole needn't follow from the mean Born charges, since their principal values run from −0.15 to 0.55 for Au."]}, "run_times": {"this_property": ["r²SCAN DFPT Γ-point phonons, permittivity and Born charges with their ground state (4 atoms, 256 k-points, further k-points of its own for the field's response): 17 s on 16 vCPUs (AMD EPYC)."]}}